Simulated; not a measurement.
{"conductor": "Ru (hcp)", "grain_boundary": "asymmetric 70° boundary (10 -6 -4 1)/(8 -6 -2 -9)", "guest": "F", "series": ["One F atom in each repeat of the asymmetric 70° boundary (10 -6 -4 1)/(8 -6 -2 -9) of Ru (hcp)"], "method_of_the_energies": "Plane-wave PAW DFT in our DFT code, at 0 K, without vibrations or spin–orbit coupling. The periodic cell has 238 atoms, and two boundaries about 16 Å apart, which an inversion makes alike. r²SCAN relaxed its atoms (to 0.015 eV/Å, on a coarser mesh, and without the program's test for saddles) and its third vector. The energies are single points on a mesh of 20 k-points in the whole zone, in a single layer along the normal, with a Gaussian smearing of 0.15 eV extrapolated to none, and with the search for lower electronic states on. Those in PBEsol and RPBE are on r²SCAN's structures, scaled evenly to each method's own bulk volume. The plane waves fade out smoothly around 570 eV in r²SCAN, 510 eV in PBEsol and 510 eV in RPBE. The segregation energy is the cost of moving the guest to the boundary from the perfect crystal, so a negative one favours the boundary. In the perfect crystal the guest has the lowest of 5 forms that r²SCAN relaxed, in holes that a learned potential proposed or in an atom's place, or from starts based on forms that our separate searches had found in other cells. That cell is fixed, and has 144 sites and 66 k-points. Any of the host's atoms that are gained or lost count at the bulk's energy. The clean boundary has the same cutoffs and k-points.", "method_of_the_resistance": "Landauer transmission at zero bias between two semi-infinite perfect crystals, from plane-wave PAW DFT in our DFT code, in r²SCAN, PBEsol and LAK (the meta-GGA of Lebeda, Aschebrock and Kümmel), all on one structure. The junction's potential comes from a slab of 344 atoms, with about 15 Å or more of each crystal, k-points that span 38 Å or more, a Gaussian smearing of 0.1 eV and no search for lower electronic states. Each crystal's potential comes from a bulk run of its own. The plane waves fade out smoothly around 570 eV in r²SCAN, 510 eV in PBEsol and 570 eV in LAK. The conductance per area, G, is averaged over the electrons' energies at 300 K, with the atoms at rest, and is summed over 52 inequivalent k-points in r²SCAN, on a fixed mesh of 10×10. With G₁ and G₂ the perfect crystals' ballistic conductances, the specific resistance is 1/G − (1/G₁ + 1/G₂)/2, a formula that takes the arriving electrons' directions to be randomised. 1 fΩ m² is 10⁻¹⁵ Ω m². The junction is one boundary of the periodic cell, cut midway to the next on each side, and not relaxed again. The program's second, refined self-consistent run was left out.", "structure_found_by": "The clean boundary is the lowest that r²SCAN relaxed after a search on learned potentials. The learned potential PET-MAD relaxed one F atom in each of 152 of the boundary's holes, which gave 79 unlike sites that lie within 4 Å of its plane and beside a disturbed atom. This series takes that potential's three lowest, and others spread evenly over its ranks. This one was number 26 from the lowest, and r²SCAN relaxed it, with no annealing. The guests repeat with the cell.", "tests": "For three lone O and C atoms at such boundaries in Ru and Cu, finer meshes at the boundary changed the segregation energy by at most 0.025 eV (2.5%). A finer sum over k-points, with 15 Å of each crystal in place of 11, changed the added resistance by at most 3% of itself. Thicker grains weren't tested with a guest. Without one, grains about 1.7 times as thick changed the resistance by 7% in MoSi2, by 4% in Cu and by under 2% in seven other conductors. On 15 ordered grain boundaries in 11 conductors, 25 Å of each crystal in the slab changed the resistance by at most 0.5%. As a second code, SIESTA with TBtrans repeated 21 of our smaller general boundaries and faults in PBEsol, on the same structures and by the same formula. Of those, 9 had guests, and all were drawn at random. Our DFT code's whole resistance differed from SIESTA's by a median 0.9%, and by at most 19%.", "lab_check": "We found no usable measurement of what a known amount of an impurity adds to a boundary's resistance. On elemental metals' clean boundaries this method missed its lab check, as in earlier studies, since real polycrystals resisted up to several times as much. These energies haven't been compared with measurements.", "geometry": {"chosen": "At random, from the boundaries with unlike planes on the two sides that fit a small periodic cell, are turned by over 15° and lie over 10° from a symmetric one. It stands for a general boundary, but isn't a draw from a real film's.", "lower grain": {"plane": "(10 -6 -4 1)", "along_x": "[0 -1 1 -2]"}, "upper grain": {"plane": "(8 -6 -2 -9)", "along_x": "[-2 -5 7 0]"}, "disorientation_deg": 70, "that_smallest_equivalent_rotation's_axis_from_the_boundary's_normal_deg": 36, "largest_strain_of_either_grain_in_the_plane_percent": 0.14, "r²SCAN_lattice_constants_A": [2.704, 2.704, 4.262]}, "doubts": ["Some of these results are doubtful; see the notes after them."], "guests_per_nm2": 0.99, "segregation_energy_eV": {"r²SCAN": -2.08, "PBEsol": -2.11, "RPBE": -1.89}, "second_code": {"about": "The segregation energy in eV, from r²SCAN single points without spin in both programs, on the same structures and the same coarser k-points. VASP's cutoff is 600 eV.", "our DFT code": -2.069, "VASP": -2.058, "difference_percent": -0.5}, "resistance": {"r²SCAN": {"specific_resistance_fOhm_m2": 0.855, "conductance_per_fOhm_m2": 0.6717, "perfect_crystal's_ballistic_conductance_per_fOhm_m2": {"lower grain": 1.48, "upper grain": 1.69}, "percent_of_channels_reflected": {"lower grain": 54.7, "upper grain": 60.2}, "percent_that_must_reflect_for_want_of_a_channel_at_the_same_wavevector_of_this_cell": {"lower grain": 0.0, "upper grain": 12.0}, "change_in_the_resistance_on_every_other_k_point_percent": 0.6}, "PBEsol": {"specific_resistance_fOhm_m2": 0.856, "conductance_per_fOhm_m2": 0.6697, "perfect_crystal's_ballistic_conductance_per_fOhm_m2": {"lower grain": 1.48, "upper grain": 1.68}, "percent_of_channels_reflected": {"lower grain": 54.6, "upper grain": 60.1}, "percent_that_must_reflect_for_want_of_a_channel_at_the_same_wavevector_of_this_cell": {"lower grain": 0.0, "upper grain": 13.0}, "change_in_the_resistance_on_every_other_k_point_percent": 0.4}, "LAK": {"specific_resistance_fOhm_m2": 0.864, "conductance_per_fOhm_m2": 0.6682, "perfect_crystal's_ballistic_conductance_per_fOhm_m2": {"lower grain": 1.48, "upper grain": 1.69}, "percent_of_channels_reflected": {"lower grain": 55.0, "upper grain": 60.4}, "percent_that_must_reflect_for_want_of_a_channel_at_the_same_wavevector_of_this_cell": {"lower grain": 0.0, "upper grain": 12.0}, "change_in_the_resistance_on_every_other_k_point_percent": 0.5}}, "its_range_across_methods_as_percent_of_their_mean": 1.0, "resistivity_that_one_such_boundary_across_a_line_every_10_nm_would_add_uOhm_cm": {"r²SCAN": 8.55, "PBEsol": 8.56, "LAK": 8.64}, "the_clean_boundary": {"r²SCAN_energy_J_m2": 2.21, "specific_resistance_fOhm_m2": {"r²SCAN": 0.759, "PBEsol": 0.763, "LAK": 0.765}}, "added_resistance": {"fOhm_m2": {"r²SCAN": 0.095, "PBEsol": 0.094, "LAK": 0.098}, "as_percent_of_the_clean": {"r²SCAN": 12.6, "PBEsol": 12.3, "LAK": 12.9}, "agreement": "Every method has the resistance rise.", "fOhm_m2_on_every_other_k_point": {"r²SCAN": 0.098, "PBEsol": 0.097, "LAK": 0.1}}, "the_boundary": {"about": "In r²SCAN, against the perfect crystal with as many atoms. An atom is disturbed if its dozen or so nearest neighbours lie, as a root mean square, over 0.26 Å from their places on either side. Those counts, the distances and the holes are of the host's atoms alone. A guest's neighbours reach to 1.25 times its shortest bond to another element, allowing for the atoms' sizes.", "guests": [{"height_over_the_boundary's_plane_A": -1.3, "neighbours_A": [["Ru", 2.12], ["Ru", 2.12], ["Ru", 2.21], ["Ru", 2.38], ["Ru", 2.46]], "Voronoi_volume_A3": 12.9, "Bader_charge_e": -0.73}], "the_guest_in_the_bulk": {"sort": "in an atom's place", "neighbours_A": [["Ru", 2.14], ["Ru", 2.15], ["Ru", 2.15]], "Voronoi_volume_A3": 13.6, "Bader_charge_e": -0.68}, "farthest_that_a_host_atom_moved_A": 1.43, "with_the_guests": {"repeat's_area_A2": 100.7, "excess_volume_A3_per_A2": 0.38, "disturbed_atoms_per_nm2": 40.7, "thickness_of_their_layer_A": 6.9, "change_in_pairs_within_3.24_A_per_nm2": {"Ru–Ru": -19.9}, "shortest_distances_A": {"Ru–Ru": {"here": 2.39, "in_the_bulk": 2.64}}, "roomiest_hole's_distance_to_its_atoms_A": {"here": 2.26, "in_the_bulk": 1.89}}, "clean": {"repeat's_area_A2": 100.7, "excess_volume_A3_per_A2": 0.29, "disturbed_atoms_per_nm2": 38.7, "thickness_of_their_layer_A": 6.9, "change_in_pairs_within_3.24_A_per_nm2": {"Ru–Ru": -16.9}, "shortest_distances_A": {"Ru–Ru": {"here": 2.39, "in_the_bulk": 2.64}}, "roomiest_hole's_distance_to_its_atoms_A": {"here": 2.11, "in_the_bulk": 1.89}}}, "structure": {"repeat_in_the_plane_A": [[9.7382, 0.0, 0.0], [4.1066, 10.3436, 0.0]], "lower_crystal": {"fills_the_heights_below_A": -0.134, "vectors_A": [[-9.7382, 0.0, 0.0], [-4.1066, -10.3436, 0.0], [-3.7427, -2.0334, 0.2681]], "atoms_A": [["Ru", 5.054, 1.687, -1.586], ["Ru", 3.558, 0.169, -0.022]]}, "atoms_between_A": [["Ru", 3.564, 0.168, -0.02], ["Ru", 10.281, 10.175, 0.02], ["Ru", 3.913, 8.489, 0.282], ["Ru", 6.545, 8.137, 0.308], ["Ru", 9.911, 6.448, 0.546], ["Ru", 2.796, 6.108, 0.58], ["Ru", 6.181, 4.418, 0.778], ["Ru", 8.802, 4.077, 0.817], ["Ru", 2.44, 2.382, 1.041], ["Ru", 5.054, 2.05, 1.071], ["Ru", 8.417, 0.342, 1.304], ["Ru", 1.316, 0.016, 1.367], ["Ru", 8.781, 8.654, 1.604], ["Ru", 11.396, 8.326, 1.662], ["Ru", 5.051, 6.621, 1.849], ["Ru", 7.674, 6.283, 1.921], ["Ru", 11.053, 4.57, 2.119], ["Ru", 3.939, 4.252, 2.143], ["Ru", 7.306, 2.564, 2.405], ["Ru", 9.94, 2.197, 2.408], ["Ru", 3.535, 0.518, 2.672], ["Ru", 6.165, 0.19, 2.69], ["Ru", 3.912, 8.835, 2.896], ["Ru", 6.506, 8.503, 2.956], ["Ru", 2.812, 6.43, 3.198], ["Ru", 9.956, 6.771, 3.244], ["Ru", 6.204, 4.749, 3.478], ["Ru", 8.849, 4.413, 3.507], ["Ru", 5.06, 2.402, 3.733], ["Ru", 2.436, 2.708, 3.744], ["Ru", 8.373, 0.718, 3.901], ["Ru", 1.266, 0.334, 4.051], ["Ru", 8.818, 9.012, 4.196], ["Ru", 11.344, 8.754, 4.321], ["Ru", 7.622, 6.637, 4.515], ["Ru", 5.122, 7.024, 4.593], ["Ru", 3.992, 4.587, 4.727], ["Ru", 11.101, 4.916, 4.922], ["Ru", 9.941, 2.542, 5.003], ["Ru", 7.28, 2.946, 5.126], ["Ru", 3.577, 0.781, 5.363], ["F", 12.672, 7.503, 5.405], ["Ru", 6.193, 0.529, 5.464], ["Ru", 8.77, 4.98, 6.033], ["Ru", 7.06, 8.61, 6.058], ["Ru", 9.509, 7.517, 6.109], ["Ru", 8.858, 0.183, 6.25], ["Ru", 6.112, 5.209, 6.25], ["Ru", 4.937, 2.785, 6.267], ["Ru", 2.288, 2.835, 6.543], ["Ru", 4.512, 8.321, 6.717], ["Ru", 1.561, 0.232, 6.726], ["Ru", 3.454, 5.051, 7.125], ["Ru", 11.65, 7.256, 7.241], ["Ru", 9.411, 2.39, 7.389], ["Ru", 10.675, 4.775, 7.597], ["Ru", 6.85, 1.875, 7.656], ["Ru", 11.226, 9.631, 7.778], ["Ru", 7.621, 6.773, 7.908], ["Ru", 7.858, 4.226, 8.161], ["Ru", 8.722, 9.162, 8.177], ["Ru", 4.103, 1.449, 8.179], ["Ru", 5.034, 6.452, 8.547], ["Ru", 5.339, 3.812, 8.589], ["Ru", 6.079, 8.835, 8.677], ["Ru", 1.511, 1.217, 8.898], ["Ru", 2.7, 3.49, 9.129], ["Ru", 12.1, 6.045, 9.262], ["Ru", 3.44, 8.456, 9.282], ["Ru", 8.711, 0.761, 9.304], ["Ru", 9.409, 5.765, 9.645], ["Ru", 9.828, 3.164, 9.75], ["Ru", 10.574, 8.12, 9.804], ["Ru", 6.032, 0.372, 9.811], ["Ru", 6.801, 5.389, 10.165], ["Ru", 7.19, 2.739, 10.221], ["Ru", 7.927, 7.779, 10.36], ["Ru", 3.444, 0.021, 10.391], ["Ru", 4.224, 5.022, 10.69], ["Ru", 4.572, 2.372, 10.711], ["Ru", 4.934, 10.002, 10.887], ["Ru", 5.328, 7.414, 10.962], ["Ru", 11.328, 4.638, 11.279], ["Ru", 1.973, 2.029, 11.32], ["Ru", 12.048, 9.615, 11.446], ["Ru", 12.451, 7.034, 11.556], ["Ru", 8.694, 4.286, 11.764], ["Ru", 9.065, 1.634, 11.792], ["Ru", 9.425, 9.264, 11.979], ["Ru", 9.819, 6.659, 12.063], ["Ru", 6.082, 3.894, 12.3], ["Ru", 6.449, 1.267, 12.313], ["Ru", 6.819, 8.897, 12.52], ["Ru", 7.198, 6.302, 12.599], ["Ru", 3.468, 3.536, 12.832], ["Ru", 3.837, 0.915, 12.864], ["Ru", 4.201, 8.538, 13.09], ["Ru", 4.581, 5.923, 13.132], ["Ru", 10.557, 3.161, 13.373], ["Ru", 1.205, 0.549, 13.399], ["Ru", 11.31, 8.167, 13.621], ["Ru", 11.692, 5.547, 13.685], ["Ru", 7.943, 2.801, 13.894], ["Ru", 8.326, 0.179, 13.93], ["Ru", 8.692, 7.793, 14.153], ["Ru", 9.069, 5.185, 14.205], ["Ru", 5.332, 2.432, 14.429], ["Ru", 9.81, 10.158, 14.463], ["Ru", 6.071, 7.426, 14.69], ["Ru", 6.45, 4.814, 14.738], ["Ru", 2.707, 2.064, 14.963], ["Ru", 7.188, 9.794, 15.001], ["Ru", 3.451, 7.059, 15.234], ["Ru", 3.829, 4.441, 15.279], ["Ru", 9.821, 1.696, 15.504], ["Ru", 4.568, 9.426, 15.545], ["Ru", 10.565, 6.692, 15.772], ["Ru", 10.943, 4.073, 15.818], ["Ru", 7.201, 1.327, 16.036], ["Ru", 11.685, 9.055, 16.079]], "upper_crystal": {"fills_the_heights_above_A": 16.191, "vectors_A": [[-9.7382, 0.0, 0.0], [-4.1066, -10.3436, 0.0], [0.7426, 4.988, 0.2679]], "atoms_A": [["Ru", 7.944, 6.318, 16.303], ["Ru", 8.322, 3.702, 16.347]]}}, "notes_on_the_results": {"doubts": ["The guest moved by 2.1 Å from the potential's site, and may now be at another of this series."]}, "run_times": ["relaxations of the guest in the boundary's holes, on the learned potential PET-MAD (238 atoms): 873 s on 32 vCPUs (Intel Xeon).", "r²SCAN relaxation of the boundary with its guest, in our DFT code (238 atoms): 956 s on 32 vCPUs (AMD EPYC).", "r²SCAN single points of the grains' perfect crystals, in our DFT code, 2 runs (2 atoms): 12 to 17 s each on one H200.", "r²SCAN relaxation of the clean boundary, in our DFT code (236 atoms): 12 s on one H200.", "relaxations of the guest in the perfect crystal's holes, on the learned potential PET-MAD (145 atoms): 98 s on 32 vCPUs (AMD EPYC).", "r²SCAN relaxation of the guest in the perfect crystal, in our DFT code, 3 runs (144 to 145 atoms): 16 to 20 s each on one H200.", "r²SCAN relaxation of the guest in the perfect crystal, in our DFT code, 2 runs (144 atoms): 14 to 16 s each on one H100.", "r²SCAN single point of the perfect supercell, in our DFT code, 2 runs (144 atoms): 11 to 66 s each on one H200.", "r²SCAN single point of the guest in the perfect crystal, in our DFT code, 2 runs (144 atoms): 105 to 114 s each on one H100.", "r²SCAN single point of the guest in the perfect crystal, in our DFT code (144 atoms): 110 s on one H200.", "PBEsol relaxation of the bulk, in our DFT code (2 atoms): 8 s on 16 vCPUs (AMD EPYC).", "PBEsol single point of the guest in the perfect crystal, in our DFT code (144 atoms): 55 s on one H100.", "PBEsol single point of the perfect supercell, in our DFT code (144 atoms): 40 s on one H200.", "RPBE relaxation of the bulk, in our DFT code (2 atoms): 9 s on 16 vCPUs (AMD EPYC).", "RPBE single point of the guest in the perfect crystal, in our DFT code (144 atoms): 65 s on one H100.", "RPBE single point of the perfect supercell, in our DFT code (144 atoms): 44 s on one H200.", "r²SCAN single point of the bicrystal with its guests, in our DFT code (238 atoms): 98 s on one H100.", "PBEsol single point of the bicrystal with its guests, in our DFT code (238 atoms): 71 s on one H100.", "PBEsol single points of the grains' perfect crystals, in our DFT code (2 atoms): 13 s on one H200.", "RPBE single point of the bicrystal with its guests, in our DFT code (238 atoms): 59 s on one H100.", "RPBE single points of the grains' perfect crystals, in our DFT code (2 atoms): 9 s on one H200.", "r²SCAN single point of the bicrystal, in our DFT code (236 atoms): 94 s on one H200.", "PBEsol single point of the bicrystal, in our DFT code (236 atoms): 50 s on one H200.", "RPBE single point of the bicrystal, in our DFT code (236 atoms): 46 s on one H200.", "r²SCAN transmission in our DFT code (344 atoms): 356 s on one H100.", "PBEsol transmission in our DFT code (344 atoms): 304 s on one H100.", "LAK transmission in our DFT code (344 atoms): 372 s on one H100.", "r²SCAN transmission in our DFT code (343 atoms): 329 s on one H200.", "PBEsol transmission in our DFT code (343 atoms): 279 s on one H200.", "LAK transmission in our DFT code (343 atoms): 324 s on one H200.", "r²SCAN relaxation of the boundary with its guests taken out again, in our DFT code (236 atoms): 581 s on 32 vCPUs (AMD EPYC)."]}